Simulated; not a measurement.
{"material": "amorphous SiO₂/largely crystalline HfO₂ with an oxide layer of 75% Sc and 25% P", "family": "dipole layers between amorphous silica and largely crystalline hafnia", "design": {"dopant": "P", "codopant": "Sc", "share": 75}, "added_cations_1e14_per_cm2": {"P": 1.81, "Sc": 5.44}, "method": "Learned potentials made this structure. NEP89 quenched the two films, and PET-MAD relaxed them, and then, with every mass set to 25 u, melted the middle of the stack at 5000 K, held it at 3200 K for 4.5 ps, cooled it to 1400 K in 9 ps and then to 100 K, and relaxed it. r²SCAN at 500 eV (PAW, Γ point, dipole correction) then relaxed it for up to 12 steps, towards 0.12 eV/Å. Atoms tagged 0 stayed where the potentials put them, and those tagged 2 moved as one body. The undoped stacks' and crystalline oxides' values were calculated beforehand in the DFT code, with the same PAW files. A threshold shift is the vacuum step of a blank, which is the same stack with a layer of HfO₂, less this stack's. In trials with P alone, no chain of bonds joined the silica to the hafnia in 3 of 16 cells. The shift of such a cell is that of two separate faces with the oxide between them, and not of a bonded gate stack.", "check_against_measurements": "This method missed its check: for six elements, differences between mean shifts were 0.32 V off, where 0.25 was allowed and predicting no change gives 0.44. That supports a large change's direction, and not its size. The other quantities are unchecked. No measured shift was compared for P. Measured with Sc alone, in other stacks: −0.05 V for a whole film of its oxide, with fixed charge taken out (Adachi et al., ECS Transactions 11(4), 157, 2007).", "limits": "There is no silicon channel, gate metal or fixed charge, and the layer was put at the interface by hand. The potentials have no explicit long-range electrostatics. PET-MAD's energies favour large dipoles more than r²SCAN's do, so it probably exaggerates differences between layers. The slab's free faces can set its gap. The melt's height is fixed by an assumed volume for each oxide, which the added thickness mostly repeats.", "note": "This is one small glass. Its step scatters from glass to glass by 0.6 to 1.2 V, depending on the layer, so only the mean of many is a prediction. A state's shares are as the DFT code divides it among the atoms, and another division would give other shares.", "zero_of_the_shifts": "The blank only adds HfO₂ to HfO₂, which should shift nothing, yet its vacuum step lies 0.26 ± 0.05 V from that of the stack with no layer, for an unknown cause. So the zero of these shifts is unsure by about that much, and those from the blank were mostly more negative than the measured ones. This layer's mean shift is negative from the blank and positive from the stack with no layer, so the calculation doesn't show which way it moves a threshold.", "threshold_shift_of_all_cells_V": {"mean": -0.219, "standard_error": 0.077, "cells": 128, "mean_from_the_stack_with_no_layer": 0.046}, "r2SCAN": {"vacuum_step_hafnia_less_silica_eV": -1.527, "slab_gap_eV": 4.133, "highest_filled_state_shares": {"O": 0.94, "Si": 0.02, "Hf": 0.0, "P": 0.0, "Sc": 0.04}, "lowest_empty_state_shares": {"O": 0.39, "Si": 0.0, "Hf": 0.6, "P": 0.0, "Sc": 0.0}, "threshold_shift_V": -0.032, "largest_force_left_eV_per_angstrom": 0.092, "dopants": {"P": {"effective_coordination_number": 3.95, "oxygen_bond_angstrom": 1.537, "share_of_its_oxygens_on_Si": 0.12, "share_of_its_oxygens_on_Hf": 0.5}, "Sc": {"effective_coordination_number": 4.51, "oxygen_bond_angstrom": 2.039, "share_of_its_oxygens_on_Si": 0.26, "share_of_its_oxygens_on_Hf": 0.61}}, "Si_O_Si_bridges": 44, "oxygens_on_one_Si": 8, "O_O_bonds": 0}, "structure_from_the_learned_potentials": {"cell_angstrom": [10.5, 10.5, 29.0], "elements": "O O Si O O O O Si Si O O Si O O O Si O O Si Si Si O O Si O O O Si O O Si Si O O O O O Si Si O O O Si Si O O Si O O Si O O O O O O O O O Si O Si Si O O O O Si Si O O Si O Hf O Hf O Hf Hf O O Hf Hf O O O O Hf O O O O O O O Hf O Hf O Hf O Hf O O Hf O O Hf O O O Hf O Hf O O O O O Hf O O O Hf O O O O Hf Hf O Hf Hf Hf O O O Hf O O O O O Hf O O P O Sc O Sc Sc Sc O O P O O O Sc O O Sc O O O", "tags": "0111010001010011100100100000110011000100101011101110101000011010111101111122111211212222112221121111121221112222222211111211121212211212222112221111111111111111111111", "positions_angstrom": [[2.293, 9.936, 7.134], [7.572, 0.777, 10.163], [3.528, 6.815, 11.118], [2.937, 5.36, 10.742], [10.026, 10.475, 7.339], [1.945, 0.793, 15.599], [7.614, 9.796, 6.03], [3.198, 8.731, 6.539], [0.568, 2.601, 8.607], [5.848, 3.811, 15.608], [9.346, 1.275, 5.242], [4.269, 1.606, 11.313], [1.461, 1.271, 8.615], [9.196, 4.045, 5.374], [6.894, 4.413, 13.161], [6.3, 6.508, 9.722], [8.073, 8.878, 12.481], [6.15, 9.936, 8.186], [1.002, 10.329, 8.033], [7.618, 4.705, 11.736], [3.392, 6.002, 7.416], [3.493, 7.612, 7.692], [8.535, 6.074, 11.994], [0.441, 7.893, 5.739], [5.853, 1.203, 6.224], [0.282, 7.858, 7.381], [1.754, 5.787, 7.482], [6.083, 5.442, 6.681], [7.503, 7.559, 10.173], [4.84, 0.416, 10.309], [0.398, 6.431, 8.191], [9.341, 2.633, 6.163], [6.573, 5.132, 10.565], [3.955, 2.933, 10.359], [2.081, 8.043, 5.467], [0.166, 2.857, 7.065], [4.703, 9.292, 6.058], [3.08, 4.116, 9.7], [6.062, 10.117, 6.569], [10.09, 9.16, 5.158], [3.746, 4.283, 13.477], [6.029, 2.026, 8.685], [4.02, 5.771, 13.896], [9.2, 10.286, 5.934], [0.903, 9.385, 9.372], [1.545, 3.714, 9.276], [9.05, 10.144, 13.009], [9.614, 5.577, 7.595], [9.304, 0.866, 11.938], [6.591, 4.849, 14.669], [9.785, 2.264, 9.578], [6.267, 6.156, 8.124], [3.916, 6.836, 12.691], [4.55, 5.86, 6.214], [10.426, 9.704, 13.681], [10.116, 6.56, 5.227], [7.469, 5.895, 5.908], [5.995, 3.833, 6.685], [8.076, 2.392, 7.142], [6.157, 0.58, 9.377], [5.446, 1.677, 12.45], [9.087, 5.544, 6.019], [8.725, 1.808, 10.732], [3.85, 4.76, 8.385], [10.048, 8.213, 11.273], [2.354, 7.943, 10.998], [4.863, 7.114, 10.227], [0.877, 8.13, 10.364], [6.465, 2.39, 7.167], [8.268, 3.276, 11.332], [0.541, 6.649, 9.728], [8.524, 7.651, 11.474], [1.888, 5.027, 17.938], [8.224, 1.022, 19.802], [4.72, 0.65, 21.833], [8.212, 1.912, 23.412], [8.05, 0.316, 14.201], [1.326, 5.959, 19.683], [3.017, 3.41, 18.492], [6.458, 3.063, 23.84], [0.973, 7.577, 18.582], [4.67, 7.736, 15.97], [9.958, 4.498, 22.309], [6.466, 10.074, 20.189], [4.719, 5.9, 21.827], [9.964, 0.622, 23.786], [1.208, 0.656, 21.828], [4.714, 7.16, 23.409], [4.781, 4.317, 18.209], [6.455, 4.794, 20.245], [9.967, 8.313, 23.838], [8.215, 8.628, 22.025], [4.716, 8.627, 22.02], [6.504, 1.981, 19.201], [4.256, 1.814, 17.752], [4.712, 1.912, 23.412], [4.363, 1.592, 14.943], [4.722, 5.934, 19.606], [8.044, 5.113, 15.408], [8.548, 0.704, 16.151], [8.546, 7.728, 18.818], [1.209, 1.913, 23.41], [4.25, 7.119, 17.879], [1.208, 3.38, 22.019], [1.211, 7.163, 23.405], [8.166, 10.383, 18.119], [0.612, 7.205, 15.532], [8.05, 5.956, 19.72], [6.468, 0.622, 23.783], [4.711, 3.374, 22.017], [2.961, 5.87, 23.771], [9.964, 9.75, 22.312], [8.207, 5.906, 21.828], [2.96, 4.493, 22.306], [8.209, 3.379, 22.021], [1.203, 5.903, 21.825], [6.513, 1.044, 16.252], [2.965, 4.612, 20.177], [6.274, 7.236, 19.704], [2.842, 8.59, 18.597], [5.57, 6.159, 14.551], [2.962, 8.31, 23.837], [3.089, 9.922, 20.187], [6.025, 2.789, 17.311], [9.944, 5.2, 20.084], [6.462, 5.871, 23.785], [6.494, 8.041, 16.683], [6.462, 8.312, 23.842], [4.692, 0.727, 19.662], [6.467, 9.746, 22.314], [8.22, 0.655, 21.83], [1.069, 0.953, 19.718], [6.739, 8.744, 18.469], [6.46, 4.497, 22.311], [2.892, 1.961, 19.897], [9.959, 3.064, 23.838], [2.962, 0.621, 23.779], [8.213, 7.16, 23.413], [2.96, 3.062, 23.837], [3.028, 7.136, 20.038], [9.933, 10.027, 20.178], [1.214, 8.63, 22.015], [9.958, 5.872, 23.781], [2.965, 9.746, 22.312], [2.918, 8.867, 16.454], [9.8, 9.64, 16.395], [8.602, 4.419, 16.711], [1.333, 10.109, 18.3], [10.031, 9.01, 18.33], [1.732, 3.277, 15.353], [3.091, 2.464, 13.809], [5.894, 0.645, 14.114], [3.949, 0.216, 16.3], [4.752, 9.789, 18.195], [10.072, 4.623, 16.709], [1.179, 2.037, 16.11], [4.944, 9.504, 14.946], [8.155, 2.916, 16.778], [3.207, 6.272, 15.208], [0.876, 9.091, 15.29], [10.207, 1.84, 15.808], [2.91, 1.407, 12.171], [1.33, 5.564, 16.037], [9.893, 2.037, 19.56], [1.441, 2.25, 17.626], [7.818, 4.996, 17.896]]}, "structure_after_r2SCAN": {"cell_angstrom": [10.5, 10.5, 29.0], "elements": "O O Si O O O O Si Si O O Si O O O Si O O Si Si Si O O Si O O O Si O O Si Si O O O O O Si Si O O O Si Si O O Si O O Si O O O O O O O O O Si O Si Si O O O O Si Si O O Si O Hf O Hf O Hf Hf O O Hf Hf O O O O Hf O O O O O O O Hf O Hf O Hf O Hf O O Hf O O Hf O O O Hf O Hf O O O O O Hf O O O Hf O O O O Hf Hf O Hf Hf Hf O O O Hf O O O O O Hf O O P O Sc O Sc Sc Sc O O P O O O Sc O O Sc O O O", "tags": "0111010001010011100100100000110011000100101011101110101000011010111101111122111211212222112221121111121221112222222211111211121212211212222112221111111111111111111111", "positions_angstrom": [[2.293, 9.936, 7.134], [7.561, 0.796, 10.16], [3.51, 6.859, 11.073], [2.922, 5.4, 10.709], [10.026, 10.475, 7.339], [1.763, 0.881, 15.52], [7.614, 9.796, 6.03], [3.198, 8.731, 6.539], [0.568, 2.601, 8.607], [5.725, 3.903, 15.532], [9.346, 1.275, 5.242], [4.22, 1.628, 11.285], [1.461, 1.271, 8.615], [9.196, 4.045, 5.374], [6.817, 4.484, 13.118], [6.276, 6.542, 9.704], [8.006, 8.922, 12.424], [6.15, 9.936, 8.186], [1.002, 10.329, 8.033], [7.574, 4.748, 11.709], [3.392, 6.002, 7.416], [3.493, 7.612, 7.692], [8.5, 6.11, 11.971], [0.441, 7.893, 5.739], [5.853, 1.203, 6.224], [0.282, 7.858, 7.381], [1.754, 5.787, 7.482], [6.083, 5.442, 6.681], [7.48, 7.588, 10.139], [4.829, 0.434, 10.31], [0.398, 6.431, 8.191], [9.341, 2.633, 6.163], [6.526, 5.172, 10.549], [3.939, 2.958, 10.339], [2.081, 8.043, 5.467], [0.166, 2.857, 7.065], [4.703, 9.292, 6.058], [3.064, 4.137, 9.69], [6.062, 10.117, 6.569], [10.09, 9.16, 5.158], [3.696, 4.352, 13.404], [6.029, 2.026, 8.685], [3.948, 5.835, 13.843], [9.2, 10.286, 5.934], [0.876, 9.394, 9.363], [1.533, 3.723, 9.276], [8.943, 10.196, 12.984], [9.614, 5.577, 7.595], [9.256, 0.93, 11.947], [6.494, 4.937, 14.613], [9.781, 2.282, 9.58], [6.267, 6.156, 8.124], [3.907, 6.9, 12.638], [4.55, 5.86, 6.214], [10.315, 9.741, 13.645], [10.116, 6.56, 5.227], [7.469, 5.895, 5.908], [5.995, 3.833, 6.685], [8.076, 2.392, 7.142], [6.147, 0.584, 9.378], [5.344, 1.747, 12.463], [9.087, 5.544, 6.019], [8.697, 1.848, 10.719], [3.85, 4.76, 8.385], [10.013, 8.229, 11.256], [2.327, 7.974, 10.974], [4.836, 7.158, 10.175], [0.845, 8.146, 10.356], [6.465, 2.39, 7.167], [8.235, 3.323, 11.306], [0.524, 6.658, 9.726], [8.487, 7.686, 11.446], [1.741, 5.177, 17.849], [8.062, 1.194, 19.727], [4.539, 0.856, 21.763], [8.031, 2.117, 23.342], [7.927, 0.356, 14.161], [1.145, 6.093, 19.596], [2.851, 3.555, 18.406], [6.277, 3.268, 23.771], [0.782, 7.722, 18.532], [4.499, 7.83, 15.921], [9.777, 4.703, 22.24], [6.292, 10.25, 20.124], [4.538, 6.105, 21.758], [9.784, 0.827, 23.716], [1.028, 0.861, 21.759], [4.533, 7.365, 23.34], [4.621, 4.435, 18.132], [6.278, 4.966, 20.168], [9.787, 8.518, 23.769], [8.034, 8.833, 21.956], [4.536, 8.832, 21.951], [6.336, 2.131, 19.128], [4.084, 1.926, 17.687], [4.532, 2.118, 23.342], [4.204, 1.685, 14.931], [4.545, 6.077, 19.526], [7.933, 5.204, 15.357], [8.417, 0.819, 16.09], [8.369, 7.908, 18.8], [1.029, 2.118, 23.341], [4.052, 7.232, 17.821], [1.028, 3.585, 21.95], [1.03, 7.368, 23.336], [8.007, 10.533, 18.056], [0.468, 7.276, 15.454], [7.874, 6.129, 19.654], [6.288, 0.827, 23.714], [4.531, 3.579, 21.948], [2.78, 6.076, 23.702], [9.784, 9.955, 22.243], [8.027, 6.111, 21.759], [2.78, 4.698, 22.237], [8.028, 3.584, 21.952], [1.023, 6.108, 21.756], [6.386, 1.155, 16.186], [2.785, 4.762, 20.095], [6.081, 7.395, 19.623], [2.656, 8.719, 18.556], [5.476, 6.244, 14.52], [2.781, 8.515, 23.768], [2.909, 10.09, 20.122], [5.853, 2.893, 17.234], [9.768, 5.362, 20.033], [6.282, 6.076, 23.715], [6.306, 8.149, 16.662], [6.281, 8.517, 23.773], [4.512, 0.879, 19.59], [6.287, 9.951, 22.245], [8.039, 0.86, 21.761], [0.903, 1.112, 19.645], [6.568, 8.909, 18.415], [6.28, 4.702, 22.242], [2.714, 2.125, 19.826], [9.779, 3.269, 23.769], [2.781, 0.826, 23.71], [8.033, 7.365, 23.344], [2.78, 3.267, 23.767], [2.84, 7.282, 19.984], [9.757, 10.211, 20.114], [1.033, 8.835, 21.946], [9.778, 6.077, 23.712], [2.784, 9.951, 22.242], [2.735, 8.953, 16.403], [9.658, 9.76, 16.35], [8.48, 4.531, 16.672], [1.172, 10.256, 18.24], [9.856, 9.163, 18.286], [1.593, 3.364, 15.213], [3.0, 2.541, 13.712], [5.754, 0.718, 14.133], [3.731, 0.312, 16.264], [4.569, 9.919, 18.141], [9.953, 4.694, 16.647], [1.023, 2.15, 15.998], [4.77, 9.603, 14.934], [8.003, 3.04, 16.771], [3.085, 6.341, 15.119], [0.746, 9.166, 15.265], [10.048, 1.968, 15.703], [2.836, 1.427, 12.098], [1.182, 5.633, 15.921], [9.729, 2.197, 19.448], [1.296, 2.39, 17.505], [7.723, 5.18, 17.833]]}, "run_times": ["melt and quench of 2 cells with the learned potential PET-MAD, 64 runs (166 atoms): 2,189 to 5,757 s each on 4 vCPUs (AMD EPYC, Intel Xeon).", "r²SCAN relaxation, 128 runs (166 atoms): 149 to 872 s each on 16 vCPUs (AMD EPYC, Intel Xeon).", "HSE06 single point, 4 runs (166 atoms): 520 to 951 s each on 16 vCPUs (AMD EPYC, Intel Xeon)."]}